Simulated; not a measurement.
{"formula": "C8H9N3O2S2", "space_group": "P-1", "property": "orbital make-up of the electronic states", "method": {"name": "r²SCAN+rVV10, with Löwdin's projections of the states", "program": "our DFT code", "known_error": "In our tests on 61 crystals, our DFT code and VASP agreed within 0.05 eV on a centre and 1 point on a share nine times in ten, but another choice of orbitals often changes a share by 10 to 60% of itself, and typically moves a centre by 0.1 eV, or by 0.3 for an early metal's d and 0.7 for a metal's p."}, "notes": ["Our DFT code projects the states on free atoms' orbitals, made orthogonal by Löwdin's method, and our own script averages over energy, so counts and shares are approximate.", "A shell's centre is the mean energy of the middle 80% of its filled states, over all its element's atoms, and its marks are the means around their 10% and 90% points. Its count includes its share of the bonds, so a formally empty shell has one too.", "What a shell has below the lowest energy that is counted, as in the 2s bands of N, O and F, is left out, so its count can be short.", "Energies are from the valence-band top, and states are counted down to −12 eV. A shell may have gaps between its marks, so its centre is a mean and needn't be a level. Weight in a distant band can pull a mark far out, and the centre too.", "The shares of the highest filled and the lowest empty state are means over any states that are degenerate with them. Those within 0.3 eV can differ, since a flatter band nearby can outweigh that state.", "The rest of the states lies in shells that aren't named, such as most elements' outer s, or in no orbital, as between the atoms.", "The remaining notes are on the crystal's structure and ground state.", "In a crystal of molecules, the gap in r²SCAN+rVV10 was typically 35 to 45% narrower than by G₀W₀ in our tests."], "values": {"filled_shells": {"C 2p": {"electrons_per_atom": 2.7, "centre_eV": -5.43, "lower_mark_eV": -9.3, "upper_mark_eV": -2.0}, "H 1s": {"electrons_per_atom": 0.6, "centre_eV": -5.7, "lower_mark_eV": -9.3, "upper_mark_eV": -3.5}, "O 2p": {"electrons_per_atom": 4.8, "centre_eV": -3.47, "lower_mark_eV": -6.9, "upper_mark_eV": -1.4}, "N 2p": {"electrons_per_atom": 3.3, "centre_eV": -3.98, "lower_mark_eV": -9.0, "upper_mark_eV": -0.5}, "S 3p": {"electrons_per_atom": 2.6, "centre_eV": -3.7, "lower_mark_eV": -8.4, "upper_mark_eV": -0.3}}, "shares_within_0.3_eV_of_the_valence_band_top_percent": {"S 3p": 35, "N 2p": 34, "C 2p": 21, "O 2p": 6, "H 1s": 3, "the rest": 1}, "shares_within_0.3_eV_of_the_conduction_band_bottom_percent": {"C 2p": 64, "N 2p": 22, "S 3p": 5, "O 2p": 2, "H 1s": 2, "the rest": 4}, "shares_of_the_highest_filled_state_percent": {"N 2p": 36, "S 3p": 32, "C 2p": 21, "O 2p": 8, "H 1s": 3, "the rest": 1}, "shares_of_the_lowest_empty_state_percent": {"C 2p": 60, "N 2p": 27, "S 3p": 5, "H 1s": 3, "O 2p": 2, "the rest": 4}}, "structure": {"cell": {"a": 7.182, "b": 8.066, "c": 8.385, "alpha": 82.89, "beta": 81.84, "gamma": 82.94}, "sites": [["C", "2i", 0.138, 0.2514, 0.0644], ["C", "2i", 0.2017, 0.4143, 0.3239], ["C", "2i", 0.2693, 0.7028, 0.4492], ["C", "2i", 0.2685, 0.5401, 0.5369], ["C", "2i", 0.2936, 0.8394, 0.5237], ["C", "2i", 0.3035, 0.53, 0.7004], ["C", "2i", 0.3304, 0.669, 0.7672], ["C", "2i", 0.3419, 0.9708, 0.7603], ["H", "2i", 0.0445, 0.3647, 0.0363], ["H", "2i", 0.0761, 0.1429, 0.0382], ["H", "2i", 0.243, 0.9706, 0.8712], ["H", "2i", 0.2867, 0.9657, 0.4619], ["H", "2i", 0.2772, 0.2575, -0.0057], ["H", "2i", 0.3096, 0.4087, 0.7714], ["H", "2i", 0.3084, 0.0845, 0.6807], ["H", "2i", 0.3569, 0.6662, 0.8917], ["H", "2i", 0.4855, 0.9635, 0.7903], ["O", "2i", 0.067, 0.8474, 0.2248], ["O", "2i", 0.4031, 0.771, 0.1438], ["N", "2i", 0.1907, 0.5449, 0.2129], ["N", "2i", 0.2385, 0.4006, 0.4776], ["N", "2i", 0.3222, 0.8235, 0.6799], ["S", "2i", 0.1581, 0.2181, 0.2768], ["S", "2i", 0.231, 0.7275, 0.2452]], "relaxed_in": "r²SCAN+rVV10", "starting_structure": "a measured one from the Crystallography Open Database"}, "ground_state": {"method": "r²SCAN+rVV10", "program": "our DFT code", "energy_above_hull_meV_per_atom": 252, "magnetic_order": "none"}, "notes_on_the_results": {"notes": ["The remaining notes are on the crystal's structure and ground state.", "Its volume ends 6% smaller than in the measured structure from which it began. The calculation leaves out thermal and zero-point expansion."]}, "run_times": {"this_property": ["Our DFT code, r²SCAN+rVV10 single point with density of states (48 atoms, 48 k-points, 392-point k-mesh for the density of states): 88 s on 16 vCPUs (AMD EPYC)."]}}